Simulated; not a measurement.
{"property": "core-level binding energies and their shifts (XPS)", "surface": "bare GaN(10-10)", "species": "PH3 (phosphine), adsorbed whole. Its P is bonded to 1 Ga of the surface.", "structure_from": "r²SCAN+rVV10 in our DFT code relaxed it, after a search with a learned potential. It's the lowest structure found in which the adsorbate stays whole, and its reactions, which may lead lower, weren't searched for. In that functional it lies at -1.05 eV from the clean slab and the free adsorbate.", "series": ["Core levels after adsorption of the hydrides of Si, P, S and Cl on bare GaN(10-10), changing the element", "Core levels after adsorption of the hydrides of group 15 on bare GaN(10-10), changing the element", "Core levels after adsorption of PH3 on the bare nonpolar faces of hexagonal semiconductors, changing the compound", "Core levels after adsorption of PH3 on GaN(10-10), changing how the surface is ended"], "slab": "The slab was cut from the bulk crystal, with 4 bilayers and a bare, relaxed back. The lowest 2 are held. Here its cell has 48 Ga, 48 N, P and 3 H in all, on 0.99 nm², which makes 1.01 of the added species per nm².", "definition": "A binding energy is the energy that takes one electron out of that atom's core shell, with the other electrons relaxed and the nuclei held, as in the main line of an X-ray photoelectron spectrum (XPS). It counts from the clean face's vacuum level, with the substrate's own lines held where they are on the clean face, as spectra are aligned in practice. A measured spectrum counts from the sample's Fermi level, and so lies several eV lower, so it's the distances between the lines here, the substrate's included, that compare with one. A shift is this line less the other, so that a positive one is a higher binding energy. Its initial-state part is the change in the depth of the shell's Kohn–Sham level without a hole, and its final-state part is the rest, which is negative where the hole is better screened. Satellites, multiplets and vibrations are left out.", "method": "Plane-wave PAW DFT in VASP 6.6.1, in r²SCAN, HSE06 and PBEsol, all on that one structure, with a cutoff of 450 eV, real-space projectors, Gaussian smearing of 0.05 eV, the Γ point, and the Coulomb kernel cut off across the vacuum. The PAW files are Ga_d, N_GW, P_GW and H. Each energy is the difference of two self-consistent total energies, with and without the hole (ΔSCF). The hole is spherical and has no spin, and the rest of the core is frozen. The runs have no spin. The electron leaves the slab. Our own classical correction turns the thin slab, with a hole in every cell, into a thick solid with one hole. It treats the hole as a charge in a layered dielectric (after Komsa and Pasquarello, Phys. Rev. Lett. 110, 095505, 2013), whose permittivity is the slab's own answer to a field in r²SCAN. With a hole the bands' fillings are held, with few or no empty bands, so VASP's warnings of too few bands and of their order are expected. The energy is minimised until a step gains under 3 meV, or for at most 16 steps (twice, if those still gain over 30), in PBEsol from the ground state's orbitals, and then in each other functional from the last one's. That aims at the state which grows out of the ground state, though where the hole pulls an empty level down, electrons can drift into it. Charges are Bader's, from critic2, and count the hole's own. They're only a rough guide to a shift, since a hole makes its atom's basin swell, and the border between two atoms of one element moves easily. So a species' gain of Bader electrons overstates what the hole draws from the slab, most of all where its atom is bonded to the surface. A bond here is a distance within about 0.4 Å of the sum of two covalent radii.", "scale": "The calculation gives only differences, so each functional is made to match one measured line of each element, which no shift depends on: P 2p3/2 at 137.04 eV in PH3 gas (our estimate from the 136.87 eV of Perry et al., 1974, on a later calibration); Ga 2p3/2 at 1116.4 eV from the Fermi level in gallium (as given by the X-Ray Data Booklet), with HSE06 made to match r²SCAN on GaMe3 gas instead; N 1s at 405.52 eV in NH3 gas (as given by Jana and Herbert, 2023). ", "known_errors": "Our lab check was on OH, water and small molecules on oxides, half of them on TiO₂. r²SCAN missed 14 measured shifts between two lines of one element in one sample by 0.30 eV on average, or 11% of their mean size (HSE06 by 0.31 eV and PBEsol by 0.29 eV), and by 1.1 at most, and had the right sign in 14 of the 14 of 0.2 eV or more. It missed 4 distances between lines of unlike elements by 0.34 eV on average, or 0.16% (HSE06 by 0.26 eV and PBEsol by 0.53 eV), and by 0.5 at most. That met our own marks. It had no case like this one, with such a species on this sort of substrate, so these values' errors may be larger. The scale of Ga is set in a metallic crystal, and carries over to other materials less well. On such scales r²SCAN's binding energies of gases were off from measurements by -0.1 to +0.1 eV for Sn, -1.2 to -0.3 eV for Ti, -1.1 to -0.3 eV for Cr, +0.3 to +0.4 eV for Fe and +0.2 to +0.9 eV for Co (at most 0.3%), and no other element was tested. A distance between such a line and another element's has that error too, and shifts between like compounds should be surer. On the molecules by which we chose the PAW files, r²SCAN's shifts differed on average from those of all-electron PySCF, whose whole core relaxes, by 0.25 eV for P (7%; 6 molecules; 0.10 eV in the final-state part alone), 0.04 eV for Ga (2%; 4 molecules; 0.29 eV in the final-state part alone) and 0.04 eV for N (1%; 8 molecules; 0.02 eV in the final-state part alone). In tests on a few insulators and semiconductors, a line moved by 0.03 eV on average and 0.16 at most with the holes twice as far apart, at the same coverage (21 holes, in PBEsol); by 0.03 eV on average and 0.10 at most with a thicker slab (9 holes, in PBEsol); by 0.01 eV on average and 0.08 at most with a finer k-mesh (15 holes, in PBEsol); by 0.03 eV on average and 0.13 at most with a cutoff of 600 eV and exact projectors (9 holes, in r²SCAN). Between our thin slabs of one compound, the distance of the substrate's own lines from each other varies by up to about 0.4 eV (0.7 in SrTiO₃). No shift of a surface species from a free molecule was checked against measurements, and such a one also has the error of the face's vacuum level. The lines are for this coverage, and include the field of the species in the other cells. In three PBEsol tests outside metals, a quarter of the coverage moved a line by 0.14 to 0.37 eV, or 14 to 27% of the species' change to the vacuum level. A line also depends on its structure: bonds 0.02 Å shorter moved one molecule's Hf 4f by 0.22 eV.", "substrate": {"about": "Its own lines are of a hole on one atom near the clean slab's middle, which is only 5 Å under its outermost atoms, moved by their initial-state shifts to the mean of that element's atoms there.", "binding_energy_eV": {"Ga 2p3/2": {"r²SCAN": 1121.56, "HSE06": 1121.52, "PBEsol": 1121.49}, "N 1s": {"r²SCAN": 401.79, "HSE06": 401.79, "PBEsol": 402.08}}, "electronic_permittivity_in_the_slab's_middle_in_r²SCAN": 6.0, "change_of_the_vacuum_level_from_the_clean_face's_in_r²SCAN_eV": -0.84}, "lines": [{"line": "P 2p3/2", "atom": "P1", "which_is": "P in PH3, bonded to 3 H, and to Ga of the surface", "atoms_like_it_with_itself": 1, "bond_lengths_ang": {"H": [1.4, 1.4, 1.42], "surface Ga": [2.49]}, "height_over_the_clean_face's_outermost_heavy_atom_ang": 2.1, "binding_energy_eV": {"r²SCAN": 136.84, "HSE06": 136.88, "PBEsol": 136.73}, "shifts": [{"from": "free PH3's P bonded to 3 H", "eV": {"r²SCAN": -0.2, "HSE06": -0.16, "PBEsol": -0.31}, "initial-state_part_in_r²SCAN_eV": 1.96, "final-state_part_in_r²SCAN_eV": -2.16}], "in_r²SCAN": {"bader_charge_without_and_with_the_hole_e": [1.5, 0.23], "species'_gain_of_bader_electrons_with_the_hole": 0.34, "correction_for_the_hole's_images_already_included_eV": 3.47}}, {"line": "Ga 2p3/2", "atom": "Ga2", "which_is": "surface Ga bonded to 3 N, and to P of the species", "atoms_like_it_with_itself": 1, "bond_lengths_ang": {"N": [1.84, 1.94, 1.94], "species P": [2.49]}, "height_over_the_clean_face's_outermost_heavy_atom_ang": -0.1, "binding_energy_eV": {"r²SCAN": 1121.96, "HSE06": 1121.95, "PBEsol": 1121.88}, "shifts": [{"from": "the substrate's own line", "eV": {"r²SCAN": 0.39, "HSE06": 0.44, "PBEsol": 0.39}, "initial-state_part_in_r²SCAN_eV": 0.38, "final-state_part_in_r²SCAN_eV": 0.01}], "in_r²SCAN": {"bader_charge_without_and_with_the_hole_e": [1.5, 1.77], "correction_for_the_hole's_images_already_included_eV": 3.11}}], "agreement_of_the_functionals": {"shifts_whose_sign_they_agree_on": 2, "shifts_whose_sign_they_disagree_on": 0, "their_mean_span": "0.10 eV, or 34% of the shifts' mean size"}, "clean_face's_top_atoms'_binding_energies_in_r²SCAN_eV": ["Ga bonded to 3 N, 0.3 Å deep: 1122.21", "Ga bonded to 4 N, 0.8 Å deep: 1121.22"], "structure": {"about": "In Å, with z along the outward normal. The atoms with lines are numbered, and the rest of the species and the slab's nearest atoms follow.", "cell_ang": [[10.845, 0.0, 0.0], [-4.937, 9.095, 0.0], [0.0, 0.0, 23.0]], "atoms": ["P1 0.00 0.00 0.00", "Ga2 -0.61 1.12 -2.14", "H 1.36 -0.21 0.27", "H -0.38 0.70 1.17", "H -0.56 -1.26 0.27", "N -1.49 2.74 -2.06", "N -1.65 -0.29 -2.98", "N 1.14 1.22 -2.98", "N 0.96 -1.77 -2.07", "Ga -3.16 2.54 -2.87", "Ga -0.41 4.03 -2.87", "Ga -1.96 0.31 -4.85", "Ga 0.81 1.81 -4.85", "Ga 2.15 2.70 -2.36", "Ga -3.43 -0.33 -2.36", "Ga -0.73 -2.00 -2.91", "Ga 2.08 -0.47 -2.91", "N 3.76 -0.28 -2.07", "N -1.81 -3.30 -2.07"]}, "run_times": ["the ground state of a slab in VASP, in PBEsol and then r²SCAN and then HSE06, with its answer to a field (100 atoms): 1,334 s on 16 vCPUs (AMD EPYC).", "a core hole of a slab in VASP, in PBEsol and then r²SCAN and then HSE06, 2 runs (100 atoms): 803 to 1,374 s each on 16 vCPUs (Intel Xeon)."]}